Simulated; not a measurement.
{"property": "capture of carriers at a defect's level", "host": "monoclinic HfO₂", "formula": "HfO2", "space_group": "P2_1/c", "defect": "Ir on a site of Hf", "symbol": "Ir_Hf", "level": "(+1/0)", "series": ["Capture at the levels of Ir_Hf in monoclinic HfO₂", "Capture at the (+1/0) level of Ir_Hf in monoclinic HfO₂, alone and with a neighbouring defect", "Capture at the (+1/0) level of defects on a site of Hf in monoclinic HfO₂", "Capture at the (+1/0) level of Ir on a cation's site, in several hosts"], "method": "Every value is calculated by DFT, and not measured, in our plane-wave PAW DFT code. Each is under its method's name: the screened hybrid HSE06; DD-r²SCAN, which is r²SCAN with a share of 1/ε∞ = 0.22 of unscreened exact exchange; the middle-range hybrid HISS; or plain r²SCAN, whose gap is too narrow. The cell has 144 sites, on r²SCAN's lattice, with one mean-value k-point and smooth cutoffs centred on 510 eV (HSE06 and HISS) and 570 eV (DD-r²SCAN and r²SCAN). Each charge's start came from a search of many sites, shapes and spins in r²SCAN and HSE06. HSE06 relaxed those starts. To find two states that a downhill path joins, one charge's structure is then given the other charge and relaxed. Each method relaxed both states at those spins, and followed each along the line through the minima, with closed shells kept unpolarised. Lower electronic states were searched for at both minima's structures, and not at the other points. The points take a looser SCF tolerance than the default, which moved a test's energy by under 0.2 meV. Where the carrier leaves its orbital on the defect, the difference of the two curves is extended as a straight line. Levels have Kumagai and Oba's correction (Phys. Rev. B 89, 195205), and count from that method's own band edges. The ions beyond the cell are added, as a second vibration that a point charge displaces, to the relaxation energies, Huang–Rhys factors, light, barriers and cross-sections. Cross-sections follow Alkauskas, Yan and Van de Walle (Phys. Rev. B 90, 075202), on each method's anharmonic curves. All take HSE06's electron–phonon coupling with the bands within 26 meV of the edge, uncorrected for the cell's charge, and a point charge's Sommerfeld factor at HSE06's harmonic mean mass. That analysis is by our own code. There is no spin–orbit coupling, dispersion term, vibrational entropy or narrowing of the gap by vibrations.", "lab_check": {"result": "This kind missed most of the marks that were set before it was compared with measurements. Only its levels passed. The figures are HSE06's, mostly for Si, Ge and GaN, and no gate oxide or silicon nitride was checked.", "levels": "Passed in HSE06 and DD-r²SCAN, and missed in the other two. 55 of 57 were found, and missed by 0.13 eV on average (10% of the gap), and by up to 0.67. DD-r²SCAN's missed by 0.13, HISS's by 0.18 and r²SCAN's by 0.28. Differences within a host missed by 0.14 eV, which is 90% of their mean size, though those over 0.2 eV had the right sign in 93% of pairs. The only three in oxides (Ga₂O₃ and ZnO) were all about 0.4 eV too shallow (34 to 71% of their depth). HSE06's gaps of GaN and AlN are 8% too narrow, and the other hybrids' 5 to 16% too wide. Oxides' gaps may be further off.", "relaxation_energies": "Missed. 20 were too large by 0.17 eV on average (53% of the measured mean), as an offset and not a factor, and the other hybrids' were larger still. In GaN about 0.07 eV of that comes from how the measured ones are defined. Changes within a host were good to 28%, and those over 0.1 eV had the right sign in 96% of pairs. Ten phonon energies were 37% too low, largely as they leave out the ions beyond the cell.", "light": "Missed. All 16 energies were too low, by 0.45 eV on average (17%; DD-r²SCAN's missed by 12% and HISS's by 11%) and by up to 1.3 in ZnO, though changes over 0.2 eV within a host all had the right sign. Ten widths in GaN were within 11% on average, but their order was unreliable.", "cross_sections": "Missed badly. 30 of 44 got a value. The 16 that release under three times their relaxation energy were off by a median factor of 10, and by up to 10⁵. The other 14 were off by a median factor of about 6,000, and by up to 10¹⁰ or more, nearly all too low, as were all 7 at attractive centres.", "barriers": "Missed. The cross-sections' own had a value for only 11, which missed by 0.02 eV on average, or as much as their size. Of the 16 classical barriers on the curves, 8 were under 0.1 eV, and the rest were 0.12 to 2.3 eV. So a high barrier or a small cross-section here doesn't show that the real capture is slow."}, "known_error": "A random sample, of 69 levels of 25 defects, was repeated in HSE06 in a cell about twice as large, at one k-point. In gaps over 2 eV the levels moved by 0.3% of the gap on average, the relaxation energies by 1.5% of their mean and the barriers by 5% of theirs. In narrower gaps those were 1.3%, 7% and 27%, the last mostly in a few cases. Cross-sections typically moved under twofold, but at worst by over 10⁵ (in Ge). By the later, fuller set of those repeats, about one in nine distances between the minima, and one in seven Huang–Rhys factors, moved by 10% or more. Searching 26 crossings in all coordinates changed their barriers by about 20% of their mean, and lowered 5 by over 0.1 eV. In a small cell, VASP's HSE06 repeated 172 sums of the two relaxation energies to 0.3% of their mean in the wider gaps, and to 0.5% in the narrower. In one more it ended in another electronic state, and was 55% higher. A barrier that rests on an extended curve is rough. Searching 47 defects again, with three times the random moves, found a state that was over 0.1 eV lower at 5 of their 154 stable charges (3%), all in oxides.", "definitions": "Q is the mass-weighted distance along the straight line from the higher charge's minimum (x = 0) to the lower's (x = 1). A charge's relaxation energy is its energy at the other's structure above its own minimum. Its phonon energy is from the cell's curvature along Q about that minimum, and its Huang–Rhys factor counts the phonons in its relaxation. A barrier on the curves is the least classical energy at which the two states meet, with the carrier at its band's edge. Tunnelling or a crossing off the line can make a real activation energy far lower, and a repulsive centre's field adds to it. Marcus's is (released − λ)²/4λ, for the mean relaxation energy λ, where the two are within twofold. A capture is inverted if it releases more than the final charge's relaxation energy. Light's energies are vertical ones, between the level and that band's edge. They're given where they lie in the gap and both charges keep the carrier on the defect, and don't show that it glows. A width is at half height, for a Gaussian. It takes one vibration along the line for all those in the cell, and so is narrower than they would give wherever soft and stiff ones both take part. A cross-section is for direct capture by many phonons alone, into one final structure, and is the coefficient over √(3kT/m), with the density-of-states mass. It leaves out capture through excited or hydrogen-like states, other vibrations, Auger capture and light, so a real one can be far larger. The carrier is taken to be in its band, though many oxides trap holes by themselves. A host's atom between the sites, with an empty site beside it, has sometimes just swung aside by about 1 Å, with its bonds whole. A small v is a vacancy.", "notes_with_values_in_HSE06_unless_they_name_another_method": ["In this host HSE06 traps a hole with no defect, about 0.11 eV from its band's edge. So a defect binds one only by as much as its level is deeper than that.", "Some of these results are doubtful; see the notes after them."], "band_gap_eV": {"HSE06": 5.72, "DD-r²SCAN": 6.58, "HISS": 6.58, "r²SCAN": 4.59}, "level_above_valence_band_eV": {"HSE06": 1.66, "DD-r²SCAN": 1.91, "HISS": 1.94, "r²SCAN": 1.09}, "distance_between_the_minima_u½Å": {"HSE06": 3.94, "DD-r²SCAN": 3.99, "HISS": 4.16, "r²SCAN": 3.53}, "longest_move_of_an_atom_Å": {"HSE06": 0.41, "DD-r²SCAN": 0.41, "HISS": 0.44, "r²SCAN": 0.35}, "part_of_each_relaxation_energy_from_ions_beyond_the_cell_eV": 0.28, "states": [{"charge": 1, "net_spin_μB": 0, "structure_in_HSE06": "One Ir lies on a 7-fold site of Hf, with 7 O at 1.95 to 2.10 Å.", "relaxation_energy_eV": {"HSE06": 1.37, "DD-r²SCAN": 1.46, "HISS": 1.52, "r²SCAN": 1.16}, "phonon_energy_meV": {"HSE06": 37, "DD-r²SCAN": 37, "HISS": 39, "r²SCAN": 34}, "Huang_Rhys_factor": {"HSE06": 33.0, "DD-r²SCAN": 35.0, "HISS": 35.0, "r²SCAN": 29.0}}, {"charge": 0, "net_spin_μB": 1, "structure_in_HSE06": "One Ir lies on a 7-fold site of Hf, with 6 O at 1.94 to 2.13 Å.", "relaxation_energy_eV": {"HSE06": 1.46, "DD-r²SCAN": 1.51, "HISS": 1.64, "r²SCAN": 1.28}, "phonon_energy_meV": {"HSE06": 22, "DD-r²SCAN": 23, "HISS": 23, "r²SCAN": 23}, "Huang_Rhys_factor": {"HSE06": 56.0, "DD-r²SCAN": 58.0, "HISS": 62.0, "r²SCAN": 47.0}}], "electron_capture": {"reaction": "Ir_Hf(+1) + e⁻ → Ir_Hf(0)", "centre": "attractive", "energy_released_eV": {"HSE06": 4.06, "DD-r²SCAN": 4.67, "HISS": 4.64, "r²SCAN": 3.49}, "barrier_rests_on_an_extended_curve_in": "HSE06, DD-r²SCAN and r²SCAN", "barrier_on_the_curves_eV": {"DD-r²SCAN": "over 2.5", "HISS": "not found, as too few points count"}, "Marcus's_barrier_eV": {"HSE06": 1.24, "DD-r²SCAN": 1.7, "HISS": 1.48, "r²SCAN": 1.05}, "emitted_light_eV": {"HSE06": 2.6, "DD-r²SCAN": 3.15, "HISS": 3.0, "r²SCAN": 2.21}, "its_width_at_0_K_eV": {"HSE06": 0.55, "DD-r²SCAN": 0.56, "HISS": 0.58, "r²SCAN": 0.53}, "absorbed_light_that_frees_the_carrier_eV": {"HSE06": 5.43, "DD-r²SCAN": 6.12, "HISS": 6.16}, "doubts_on_the_cross_section": "An attractive centre often captures much faster through its hydrogen-like states.", "direct_multiphonon_cross_section_at_300_K_cm²": {"HSE06": "under 1e-24", "DD-r²SCAN": "under 1e-24", "r²SCAN": 2.4e-24}, "in_HSE06": {"coupling_eV_per_u½Å": 0.022, "coupling_taken_at": "Ir_Hf(0)", "Sommerfeld_factor_at_300_K": 10.0}}, "hole_capture": {"reaction": "Ir_Hf(0) + h⁺ → Ir_Hf(+1)", "centre": "neutral", "energy_released_eV": {"HSE06": 1.66, "DD-r²SCAN": 1.91, "HISS": 1.94, "r²SCAN": 1.09}, "barrier_on_the_curves_eV": {"HSE06": 0.04, "DD-r²SCAN": 0.09, "HISS": 0.08, "r²SCAN": 0.0}, "Marcus's_barrier_eV": {"HSE06": 0.01, "DD-r²SCAN": 0.03, "HISS": 0.02, "r²SCAN": 0.0}, "emitted_light_eV": {"HSE06": 0.29, "DD-r²SCAN": 0.46, "HISS": 0.42}, "absorbed_light_that_frees_the_carrier_eV": {"HSE06": 3.12, "DD-r²SCAN": 3.43, "HISS": 3.57, "r²SCAN": 2.38}, "direct_multiphonon_cross_section_at_300_K_cm²": {"HSE06": 3.2e-16, "DD-r²SCAN": 1e-16, "HISS": 1.3e-16, "r²SCAN": 5.6e-16}, "its_range_among_the_hybrids_in_decades": 0.5, "in_HSE06": {"coupling_eV_per_u½Å": 0.0033, "coupling_taken_at": "Ir_Hf(+1)", "Sommerfeld_factor_at_300_K": 1.0, "coefficient_at_300_K_cm³_per_s": 2.1e-09, "cross_section_cm²": {"150 K": 3.7e-16, "450 K": 3e-16}, "its_activation_energy_near_300_K_eV": 0.0}}, "agreement_between_methods": {"the_level_lies": {"in the gap's lower half": "HSE06, DD-r²SCAN, HISS and r²SCAN"}, "the_lower_barrier_on_the_curves_is": {"the hole's": "HSE06, DD-r²SCAN and r²SCAN"}, "the_electron's_capture_is": {"inverted": "HSE06, DD-r²SCAN, HISS and r²SCAN"}, "the_hole's_capture_is": {"inverted": "HSE06, DD-r²SCAN and HISS", "not inverted": "r²SCAN"}, "range_of_λ_among_the_hybrids_as_percent_of_its_mean": 11}, "atoms_in_HSE06": {"orbital_that_takes_the_carrier": "By Löwdin's projections at x = 0.5 and one k-point, which can make like atoms differ, it has 53% on Ir1 (mostly d), 15% on O5 (mostly p), 7% on O1 (mostly p) and 6% on O4 (mostly p), and 1% on the half of the atoms that is furthest from the defect.", "bonds_and_near_distances_that_change_most_Å_from_+1_to_0": ["O5–Ir1 2.084 → 2.673", "O5–Hf2 2.282 → 2.128", "Hf1–O5 2.228 → 2.085", "Hf3–O5 2.218 → 2.077", "Hf4–O1 2.127 → 2.064", "O6–Hf5 2.213 → 2.152"], "columns": "atom | place at x = 0, in Å from the defect's middle | move to x = 1, in Å | moments at x = 0 and 1, in μB | Bader charges likewise", "nearest_atoms": ["Ir1 | 0.00 0.00 0.00 | -0.08 -0.09 -0.14 | 0.00 0.74 | 2.08 1.88", "O1 | -1.63 -1.04 -0.19 | -0.11 -0.05 -0.05 | 0.00 0.07 | -1.17 -1.19", "O2 | -0.76 0.70 -1.68 | -0.06 0.00 -0.11 | 0.00 0.02 | -1.18 -1.20", "O3 | -1.20 1.43 0.78 | 0.05 -0.02 -0.02 | 0.00 0.01 | -1.20 -1.24", "O4 | 1.51 1.08 -0.90 | -0.01 -0.02 0.02 | 0.00 0.04 | -1.22 -1.29", "O5 | 1.04 0.95 1.53 | 0.19 0.22 0.29 | 0.00 0.06 | -1.20 -1.35", "O6 | 0.99 -1.48 -1.09 | 0.00 -0.06 -0.05 | 0.00 0.00 | -1.27 -1.29", "O7 | 0.58 -1.42 1.44 | 0.03 0.06 -0.01 | 0.00 0.02 | -1.25 -1.30", "Hf1 | -0.48 2.14 2.64 | 0.05 -0.03 0.01 | 0.00 0.01 | 2.77 2.77", "Hf2 | 2.21 2.61 0.47 | -0.04 -0.04 0.04 | 0.00 0.01 | 2.77 2.78", "Hf3 | 1.75 -0.45 3.10 | 0.00 0.06 -0.01 | 0.00 0.01 | 2.77 2.77", "Hf4 | -2.91 -2.60 0.51 | -0.02 -0.01 -0.01 | 0.00 0.01 | 2.78 2.77", "Hf5 | 0.38 -3.01 -2.56 | 0.00 -0.01 -0.01 | 0.00 0.00 | 2.77 2.77"]}, "curves_in_HSE06": {"columns": "x | Q in u½Å | the cell's energy in eV above its own minimum, of Ir_Hf(+1) | of Ir_Hf(0). Brackets mark a point that the curve leaves out, as one charge's electrons are changing their state there or before it, and a dash one that wasn't obtained.", "points": ["-0.75 | -2.94 | 2.664 | –", "-0.59 | -2.34 | 1.453 | (4.134)", "-0.43 | -1.67 | 0.639 | 3.011", "-0.28 | -1.10 | 0.241 | 2.232", "0.00 | 0.00 | 0.000 | 1.173", "0.25 | 0.98 | 0.124 | 0.591", "0.50 | 1.97 | 0.409 | 0.242", "0.75 | 2.95 | 0.766 | 0.058", "1.00 | 3.94 | 1.086 | 0.000", "1.39 | 5.46 | 1.540 | 0.133", "1.82 | 7.17 | (2.199) | 0.595", "2.26 | 8.90 | – | 1.416", "2.69 | 10.60 | – | 2.598"]}, "host_crystal": {"primitive_cell_Å": ["5.1136 0.0000 -0.0068", "0.0000 5.1816 0.0000", "-0.8647 0.0000 5.2237"], "supercell_matrix": [[-1, 2, -1], [1, 2, 1], [2, -1, -1]], "nearest_image_Å": 12.4, "means_over_directions_in_r²SCAN": {"optical_permittivity": 4.55, "static_permittivity": 17.6, "mean_longitudinal_optical_phonon_meV": 83}, "masses_of_one_band_and_valley_in_HSE06": {"electron": {"density_of_states": 1.6, "harmonic_mean": 1.3}, "hole": {"density_of_states": 3.1, "harmonic_mean": 2.7}}}, "notes_on_the_results": {"notes_with_values_in_HSE06_unless_they_name_another_method": ["In the search for starts Ir_Hf(+1) had another spin within 0.1 eV, so its spin is undecided.", "At the other charge's structure Ir_Hf(+1) has a lower electronic state than the one whose values are given: by 0.52 eV in HSE06 (net spin 2 μB), 0.69 eV in DD-r²SCAN (net spin 2 μB), 0.62 eV in HISS (net spin 2 μB) and 0.47 eV in r²SCAN (net spin 2 μB)."]}, "run_times": ["HSE06 relaxation and search for lower electronic states in our DFT code, 3 runs (144 atoms): 38 to 47 s each on one H200.", "HSE06 in our DFT code: both charges' relaxations, the points of both curves, and the searches for lower electronic states (144 atoms): 312 s on one H200.", "HSE06 relaxation of the perfect supercell, and band edges in the primitive cell, in our DFT code (144 atoms): 19 s on one H200.", "HSE06 electron–phonon couplings with the band edges in our DFT code (144 atoms): 164 s on one H200.", "DD-r²SCAN in our DFT code: both charges' relaxations, the points of both curves, and the searches for lower electronic states (144 atoms): 536 s on one H200.", "DD-r²SCAN relaxation of the perfect supercell, and band edges in the primitive cell, in our DFT code (144 atoms): 26 s on one H200.", "HISS in our DFT code: both charges' relaxations, the points of both curves, and the searches for lower electronic states (144 atoms): 421 s on one H200.", "HISS relaxation of the perfect supercell, and band edges in the primitive cell, in our DFT code (144 atoms): 49 s on one H200.", "r²SCAN in our DFT code: both charges' relaxations, the points of both curves, and the searches for lower electronic states (144 atoms): 1,311 s on 32 vCPUs (AMD EPYC).", "r²SCAN relaxation of the perfect supercell, and band edges in the primitive cell, in our DFT code (144 atoms): 21 s on 32 vCPUs (AMD EPYC)."]}